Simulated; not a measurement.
{"formula": "Pd2TiSb", "space_group": "P4/mmm", "property": "optical response and colour of a metal", "method": {"name": "r²SCAN", "program": "dft", "known_error": "In our tests on 21 metals, its reflectance near 633 nm missed the measured one by 4 percentage points in the median, but by 19 to 28 in copper, TiN and AuAl₂, and in an earlier test by 38 in VN."}, "notes": ["The spectrum is that of independent particles, without local fields or spin–orbit coupling. The free electrons' damping isn't calculated, but taken as 0.1 eV. The transitions between bands are smeared by 0.1 eV, and their lifetimes, which would smooth peaks and dips, are left out.", "A reflectance is a flat surface's at normal incidence, and the colour is that of its mirror reflection in daylight. They and ε are means over polarisations. The film is free-standing and has that mean ε, and the sunlight is AM1.5G. The sphere is far smaller than the wavelength, and a value for a range is a mean over photon energy. The dip is the lowest clear local minimum from 390 to 750 nm, and its place is only rough.", "The lowest plasmon is taken as the first energy at which ε₁ rises through zero with an ε₂ under 2, or under 5 if that zero is sharp. The strongest peak of energy loss can lie far higher. Over 8 eV ε₁ often grazes zero, so the plasmon can be many eV wide, and another zero could have counted. Its energy hasn't been tested against measurement."], "structure": {"cell": {"a": 4.023, "c": 4.115}, "sites": [["Pd", "2e", 0, 0.5, 0.5], ["Ti", "1a", 0, 0, 0], ["Sb", "1c", 0.5, 0.5, 0]], "relaxed_in": "r²SCAN", "starting_structure": "a calculated one from the Alexandria database"}, "values": {"unscreened_plasma_energy_of_free_electrons_eV": 3.47, "least_unscreened_plasma_energy_over_polarisations_eV": 3.1, "polarisation_of_plasmon_and_onset": "along c", "lowest_plasmon_eV": 16.78, "interband_onset_eV": null, "reflectance_percent": {"450 nm": 49, "550 nm": 49, "633 nm": 45, "650 nm": 45}, "permittivity_at_633_nm": {"ε1": 7.9, "ε2": 15}, "dip_in_reflectance": {"wavelength_nm": 650, "reflectance_percent": 45}, "interband_ε2": {"0.5 eV": 52, "0.75 eV": 54, "1 eV": 31, "1.25 eV": 24, "1.5 eV": 21, "2 eV": 16, "3 eV": 20, "5 eV": 7.0}, "colour_CIELAB": {"L*": 75, "a*": -2, "b*": -1, "C*": 2}, "sunlight_absorbed_by_an_opaque_piece_percent": 46, "daylight_through_a_10_nm_film_percent": 24, "width_of_hyperbolic_range_eV": 0.0, "absorption_of_a_small_sphere_in_water_um2_per_um3": {"400 to 700 nm": 11, "700 to 1350 nm": 6.3}, "mean_interband_ε2_from_800_to_2500_nm": 36}, "ground_state": {"method": "r²SCAN", "program": "dft", "energy_above_hull_meV_per_atom": 129, "magnetic_order": "none"}, "notes_on_the_results": {"notes": ["The free electrons' plasma energy is 3.47 eV (3.1 across c and 4.1 along c). The plasmon is given for light polarised along c, where the crystal conducts best. That polarisation's ε₁ first rises through zero at 1.52 eV, but with an ε₂ of 13 that is too damped to count as a plasmon. The lowest zero that is sharp, or has little loss, is the plasmon at 16.78 eV.", "Up to 8 eV, the mean ε₂ of the transitions between bands has local peaks of 20 at 3.0 eV and 9.7 at 5.8 eV. For light polarised along c, the ε₂ of the transitions between bands is already over 1 at 0.3 eV, the lowest energy that is looked at, so no onset is given. A clear window, in which it stays under 1 just above the plasmon, is looked for only where the plasmon lies under 5 eV.", "At 633 nm, depending on the polarisation, it reflects 47% across c and 42% along c, a contrast of 4 points by the unrounded values.", "Between 0.5 and 5 eV, a small sphere of it in water absorbs with its most prominent peak at 4.88 eV, where its cross-section for each volume is 62 μm² per μm³ and ε is −2.3 + 7.4i for the polarisation that absorbs most. The sphere's plasmon needs ε₁ near −3.5 and a small ε₂.", "From 4.85 eV to 5.75 eV, ε₁ is negative for one polarisation and positive for another, and that is the widest of several such stretches. But to count as hyperbolic it has to be larger in size than ε₂ in both, and no such range is 0.05 eV wide. Within that stretch it comes nearest at 5.02 eV, where ε is 1.6 + 7.2i across c and −1.5 + 6.9i along c."]}, "run_times": {"this_property": ["r²SCAN single point with independent-particle optics (4 atoms, 864 k-points, 69 bands, k·p interpolation between the k-points): 93 s on 4 vCPUs (Intel Xeon)."]}}